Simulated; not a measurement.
{"formula": "Y5Pt2O12", "space_group": "C2/m", "property": "orbital make-up of the electronic states", "method": {"name": "r²SCAN, with Löwdin's projections of the states", "program": "our DFT code", "known_error": "In our tests on 61 crystals, our DFT code and VASP agreed within 0.05 eV on a centre and 1 point on a share nine times in ten, but another choice of orbitals often changes a share by 10 to 60% of itself, and typically moves a centre by 0.1 eV, or by 0.3 for an early metal's d and 0.7 for a metal's p."}, "notes": ["Our DFT code projects the states on free atoms' orbitals, made orthogonal by Löwdin's method, and our own script averages over energy, so counts and shares are approximate.", "A shell's centre is the mean energy of the middle 80% of its filled states, over all its element's atoms, and its marks are the means around their 10% and 90% points. Its count includes its share of the bonds, so a formally empty shell has one too.", "What a shell has below the lowest energy that is counted, as in the 2s bands of N, O and F, is left out, so its count can be short.", "Energies are from the Fermi level, and states are counted down to −12 eV. A shell may have gaps between its marks, so its centre is a mean and needn't be a level. Weight in a distant band can pull a mark far out, and the centre too.", "Densities of states are of both spins, and are converged to about 5%, except beside narrow peaks and in dips. Those at the Fermi level are averaged over about 0.1 eV, so beside a steep edge they take in its tail.", "The rest of the states lies in shells that aren't named, such as most elements' outer s, or in no orbital, as between the atoms. Most metals' empty p shells aren't projected on, so their neighbours' counts and shares take in part of that weight.", "The d shell of Y is wide enough to take in part of the neighbours' states, so its weight in the filled states and at the Fermi level can be too high.", "These states are calculated without spin–orbit coupling, which would split Pt 5d.", "The remaining notes are on the crystal's structure and ground state.", "Without a U, r²SCAN can turn an insulating oxide or halide with moments into a metal.", "r²SCAN can give a metal moments that are too large, or that the real one lacks, and can choose the wrong order."], "caution": "The crystal's structure or ground state is in some doubt; see the notes after the results.", "values": {"filled_shells": {"Y 4d": {"electrons_per_atom": 1.1, "centre_eV": -2.69, "lower_mark_eV": -5.4, "upper_mark_eV": -1.2}, "Pt 5d": {"electrons_per_atom": 7.5, "centre_eV": -4.24, "lower_mark_eV": -7.0, "upper_mark_eV": -0.5}, "O 2p": {"electrons_per_atom": 4.9, "centre_eV": -2.65, "lower_mark_eV": -6.0, "upper_mark_eV": -0.8}}, "states_at_the_fermi_level_per_eV_per_atom": 0.29, "mean_states_per_eV_per_atom_in_ranges_from_the_fermi_level": {"−1.5 to 0 eV": 0.74, "−0.3 to 0 eV": 0.46, "0 to 0.3 eV": 0.18, "0 to 1.5 eV": 0.035}, "shares_at_the_fermi_level_percent": {"O 2p": 57, "Pt 5d": 38, "Y 4d": 3, "the rest": 3}, "states_at_the_fermi_level_per_eV_per_atom_of_its_element": {"Y 4d": 0.033, "Pt 5d": 1.03, "O 2p": 0.26}}, "structure": {"cell": {"a": 12.388, "b": 5.925, "c": 7.18, "beta": 107.06}, "sites": [["Y", "2a", 0, 0, 0], ["Y", "4i", 0.2991, 0, 0.1391], ["Y", "4i", 0.3058, 0, 0.6666], ["Pt", "4h", 0, 0.2479, 0.5], ["O", "4i", 0.0003, 0, 0.3179], ["O", "4i", 0.4997, 0, 0.3128], ["O", "8j", 0.1514, 0.249, 0.0726], ["O", "8j", 0.1671, 0.2636, 0.5857]], "relaxed_in": "r²SCAN", "starting_structure": "a calculated one from the Alexandria database"}, "ground_state": {"method": "r²SCAN", "program": "our DFT code", "energy_above_hull_meV_per_atom": 33, "magnetic_order": "ferromagnetic", "kind_of_order_is_decided_in_this_method": false}, "notes_on_the_results": {"notes": ["Within 1.5 eV of the Fermi level the density of states, per eV and atom and averaged over about 0.1 eV, is highest (1.23) at −1.35 eV. Within 1.5 eV of the Fermi level it is lowest (0.000) at +1.35 eV.", "The remaining notes are on the crystal's structure and ground state.", "The magnetic order is undecided, since the lowest states are too close to rank with confidence.", "Spin–orbit coupling takes the ground state's density of states at the Fermi level from 0.29 to 0.42 per eV per atom."]}, "run_times": {"this_property": ["Our DFT code, r²SCAN single point with density of states (19 atoms, 245 k-points, 1,690-point k-mesh for the density of states, spin-polarised): 2.6 min on 16 vCPUs (AMD EPYC)."]}}